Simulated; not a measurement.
{"formula": "C5H11KO8S", "space_group": "P2_1", "property": "piezoelectric response", "method": {"name": "r²SCAN+rVV10, from the Berry phases and stresses of strained cells, the Born charges and the vibrations at Γ, at 0 K, with the response to a field in r²SCAN", "program": "dft", "known_error": "In our tests of r²SCAN on three crystals like wurtzite, d₃₃ was 2 to 20% from the measured one, and a soft crystal's coefficients, or those whose electrons' and atoms' parts largely cancel, can be much further off."}, "notes": ["The H nuclei's zero-point motion is left out, and can change the response greatly where a hydrogen bond is short or a group of atoms turns easily.", "The coefficients are the independent ones of one domain, in Voigt's notation, with x along a and y in the plane of a and b. e is for a held strain, and d for a free crystal. Both change sign in the inverted crystal.", "The remaining notes are on the crystal's structure and ground state.", "The gap in r²SCAN+rVV10 is typically 20 to 30% too narrow, by our tests."], "caution": "Some of these results are doubtful; see the notes after them.", "structure": {"cell": {"a": 5.302, "b": 8.932, "c": 9.626, "beta": 103.32}, "sites": [["K", "2a", -0.0019, 0.0003, 0.4351], ["H", "2a", 0.0635, 0.2718, 0.076], ["H", "2a", 0.0378, 0.5468, 0.9057], ["H", "2a", 0.107, 0.2365, 0.7534], ["H", "2a", 0.1267, 0.9679, 0.8098], ["H", "2a", 0.1631, 0.2723, 0.3131], ["H", "2a", 0.2111, 0.6175, 0.1597], ["H", "2a", 0.4133, 0.0225, 0.1283], ["H", "2a", 0.4477, 0.9327, 0.6758], ["H", "2a", 0.4255, 0.4021, 0.1401], ["H", "2a", 0.4558, 0.6852, 0.6397], ["H", "2a", 0.5116, 0.7899, 0.063], ["C", "2a", 0.1387, 0.7588, 0.9168], ["C", "2a", 0.173, 0.8515, 0.7889], ["C", "2a", 0.2194, 0.7385, 0.1799], ["C", "2a", 0.308, 0.817, 0.0581], ["C", "2a", 0.4451, 0.8562, 0.7641], ["O", "2a", 0.0007, 0.7991, 0.6618], ["O", "2a", 0.0193, 0.2992, 0.8117], ["O", "2a", 0.1903, 0.6052, 0.8985], ["O", "2a", 0.2698, 0.9742, 0.0622], ["O", "2a", 0.305, 0.6893, 0.451], ["O", "2a", 0.3166, 0.1796, 0.6529], ["O", "2a", 0.4522, 0.2145, 0.264], ["O", "2a", 0.4829, 0.9198, 0.378], ["S", "2a", 0.4429, 0.7594, 0.3524]], "relaxed_in": "r²SCAN+rVV10", "starting_structure": "a measured one from the Crystallography Open Database"}, "values": {"largest_longitudinal_e_C_per_m2": 0.19, "largest_longitudinal_d_pC_per_N": null, "largest_shear_d_pC_per_N": null, "size_of_hydrostatic_d_pC_per_N": null, "largest_longitudinal_g_mV_m_per_N": null, "largest_thickness_coupling_k2_percent": null, "largest_shear_thickness_coupling_k2_percent": null, "largest_clamped_film_e31f_C_per_m2": 0.31, "largest_harvesting_figure_GPa": null, "e_C_per_m2": {"e14": 0.01, "e16": -0.05, "e21": -0.06, "e22": 0.17, "e23": -0.21, "e25": -0.01, "e34": -0.18, "e36": 0.05}, "d_pC_per_N": null, "elastic_constants_GPa": {"C11": 53.8, "C12": 20.3, "C13": 8.5, "C22": 43.7, "C23": 15.5, "C33": 51.8, "C44": 6.2, "C55": 11.5, "C66": 11.6, "C15": -0.7, "C25": -4.0, "C35": -3.1, "C46": 1.1}}, "ground_state": {"method": "r²SCAN+rVV10", "program": "dft", "energy_above_hull_meV_per_atom": 177, "magnetic_order": "none"}, "notes_on_the_results": {"notes": ["Strain coefficients, for a free crystal, as calculated but too unsure to count: d₁₄ = 2.0, d₁₆ = −4.4, d₂₁ = −2.9, d₂₂ = 7.1, d₂₃ = −5.7, d₂₅ = −0.3, d₃₄ = −30.0 and d₃₆ = 7.4 pC/N.", "The longitudinal e is largest in size along (x, y, z) = (−0.10, 0.51, 0.86), at −0.19 C/m². Of that, +0.02 comes from the electrons with the atoms held, and −0.21 from the atoms' shifts.", "The coupling k² of a plate's longitudinal thickness vibration is too unsure to count as a result, since a strain or a vibration is so soft that a small error in its stiffness would change it by more than a quarter. A shear thickness vibration's k² is too unsure to count as a result, since a small error in the forces would change it by more than a quarter.", "In a film that its substrate holds in the plane, the transverse coefficient e₃₁,f, which is the charge on its faces for a stretch in the plane, is up to 0.31 C/m² in size, with the film's normal along (x, y, z) = (−0.05, 0.39, 0.92). With that normal, e₃₁,f is +0.31 C/m² for a stretch along (x, y, z) = (0.24, 0.90, −0.37), against +0.05 for one across that. Of the +0.31, −0.05 comes from the electrons with the atoms held, and +0.36 from the atoms' shifts. Its square over the permittivity is too unsure to count as a result, since a small error in the forces would change that by more than a quarter.", "The strain coefficients d are too unsure to count one by one, since together they would change by more than a quarter with C₁₁, C₂₂, … C₆₆ each 1 GPa stiffer and the vibrations stiffer by their likely error. Most of that change comes from the vibrations, the lowest of which is at 46 cm⁻¹. So stiffened, the largest longitudinal d would be 7.2 pC/N, a plate's largest voltage coefficient g would be 176 mV m/N and the largest shear coefficient would be 17.7 pC/N. The hydrostatic coefficient is too unsure to count as a result, since a small error in the forces would change it by more than a quarter. The least principal strain coefficient for a field along the polar axis is too unsure to count as a result, since a small error in the forces would change it by more than a quarter.", "Those oversensitive figures came out as follows: the longitudinal k² 2.2%, the shear k² 12.3%, e₃₁,f²/ε 2.3 GPa, the largest longitudinal d 12.8 pC/N, a plate's largest g 287.3 mV m/N, the largest shear coefficient 30.9 pC/N, the hydrostatic coefficient 1.4 pC/N and the least principal strain coefficient −5.7 pC/N."]}, "run_times": {"this_property": ["r²SCAN+rVV10 finite-difference Γ-point phonons with their ground state (52 atoms, 24 k-points): 16 min on 16 vCPUs (Intel Xeon).", "r²SCAN DFPT permittivity and Born charges with their ground state (52 atoms, 24 k-points, further k-points of its own for the field's response): 41 s on 16 vCPUs (Intel Xeon).", "r²SCAN+rVV10 single point with Berry-phase polarisation, 9 runs (52 atoms, 45 k-points): 12 to 22 s each on 16 vCPUs (Intel Xeon), summing to 2.6 min.", "Together these used 5.1 vCPU-hours."]}}